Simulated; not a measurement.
{"formula": "Li2VO(SO4)2", "space_group": "I4cm", "property": "altermagnetism and spin splitting", "method": {"name": "r²SCAN+U (U = 1 eV on V)", "program": "dft", "known_error": "Its classing of a given order agreed with a second analysis for all 137 antiferromagnets in our tests, and r²SCAN overstated the largest splitting by 40% in the one metal that we set against photoemission (Yang et al., arXiv:2405.12575)."}, "notes": ["These values belong to the calculated collinear order, which may well not be the real one, and another order would have others.", "The splittings leave out spin–orbit coupling, and are between each band and the same band of the other spin at its k-point. Bands are paired in order of energy, which understates a splitting where they cross.", "A mean splitting is over a k-mesh with points where symmetry allows no splitting, which in our tests made it typically 5% too low, and can hide most of a small one.", "The remaining notes are on the crystal's structure and ground state.", "r²SCAN+U can choose the wrong magnetic order, or give one to a crystal that really has none.", "A U can give moments to a compound with one d electron that really has none, as it does the metal SrVO₃, and VO₂, whose ions really pair."], "values": {"is_altermagnet": true, "largest_spin_moment_within_a_sphere_μB": 0.72, "wave_type": "g", "mean_splitting_in_the_top_1_eV_of_filled_states_eV": 0.0, "mean_splitting_in_the_bottom_1_eV_of_empty_states_eV": 0.0, "largest_splitting_in_those_filled_states_eV": 0.001, "is_clearly_below_other_sorts_of_order": false, "best_other_order_less_best_altermagnet_meV_per_magnetic_atom": null}, "structure": {"cell": {"a": 8.809, "c": 8.732}, "sites": [["Li", "8c", 0.1116, 0.6116, 0], ["V", "4a", 0, 0, 0.1669], ["S", "8c", 0.1953, 0.6953, 0.6426], ["O", "4a", 0, 0, 0.3476], ["O", "8c", 0.1104, 0.6104, 0.5274], ["O", "8c", 0.1552, 0.6552, 0.7969], ["O", "16d", 0.1366, 0.1755, 0.6142]], "relaxed_in": "r²SCAN+U (U = 1 eV on V)", "starting_structure": "a calculated one from the Materials Cloud three-dimensional crystals database, as copied in the data set Massive Atomic Diversity"}, "ground_state": {"method": "r²SCAN+U", "program": "dft", "energy_above_hull_meV_per_atom": 1, "magnetic_order": "antiferromagnetic"}, "notes_on_the_results": {"notes": ["In the calculated order, spins are opposed in all of the V–V pairs at 4.37 Å and in all at 6.23 Å. The real crystal's pattern can be another.", "It is an altermagnet, of g-wave type. No translation or inversion takes one spin's atoms to the other's, but a mirror does. So the two spins' bands are split, with a sign that changes across four surfaces through Γ. Of the orders that were searched, the best that isn't an altermagnet came out no higher than it. That compares the best order of each sort on the structure and k-points of the search's rougher runs, and so leaves out what each gains by relaxing. An order that alternates from cell to cell is no altermagnet. For each of the 3 distinct ways to double the cell, the one that is most like this order was also run, with no atom moved from this order's own relaxed structure. The lowest of those, which alternates across the (101) planes, lies within 0.5 meV per V of it, which is too close to rank."]}, "run_times": {"this_property": ["r²SCAN+U single point, 4 runs (spin-polarised): from 13 s (28 atoms, 4×4×4 k-mesh) to 42 s (56 atoms, 32 k-points) on 16 vCPUs (AMD EPYC), summing to 99 s."]}}